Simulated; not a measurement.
{"formula": "InSb3Se6", "space_group": "P2_1/m", "property": "orbital make-up of the electronic states", "method": {"name": "r²SCAN+rVV10, with Löwdin's projections of the states", "program": "our DFT code", "known_error": "In our tests on 61 crystals, our DFT code and VASP agreed within 0.05 eV on a centre and 1 point on a share nine times in ten, but another choice of orbitals often changes a share by 10 to 60% of itself, and typically moves a centre by 0.1 eV, or by 0.3 for an early metal's d and 0.7 for a metal's p."}, "notes": ["Our DFT code projects the states on free atoms' orbitals, made orthogonal by Löwdin's method, and our own script averages over energy, so counts and shares are approximate.", "A shell's centre is the mean energy of the middle 80% of its filled states, over all its element's atoms, and its marks are the means around their 10% and 90% points. Its count includes its share of the bonds, so a formally empty shell has one too.", "Energies are from the valence-band top, and states are counted down to −17 eV. A shell may have gaps between its marks, so its centre is a mean and needn't be a level. Weight in a distant band can pull a mark far out, and the centre too.", "The shares of the highest filled and the lowest empty state are means over any states that are degenerate with them. Those within 0.3 eV can differ, since a flatter band nearby can outweigh that state.", "The rest of the states lies in shells that aren't named, such as most elements' outer s, or in no orbital, as between the atoms.", "These states are calculated without spin–orbit coupling, which would split In 5p, Sb 5p and Se 4p."], "caution": "The crystal's structure or ground state is in some doubt; see the notes after the results.", "values": {"filled_shells": {"In 5s": {"electrons_per_atom": 1.0, "centre_eV": -6.69, "lower_mark_eV": -12.9, "upper_mark_eV": -4.0}, "In 5p": {"electrons_per_atom": 1.6, "centre_eV": null, "lower_mark_eV": null, "upper_mark_eV": -2.4}, "Sb 5s": {"electrons_per_atom": 1.9, "centre_eV": -8.93, "lower_mark_eV": -13.2, "upper_mark_eV": -2.2}, "Sb 5p": {"electrons_per_atom": 2.5, "centre_eV": null, "lower_mark_eV": null, "upper_mark_eV": -1.9}, "Se 4p": {"electrons_per_atom": 4.5, "centre_eV": -3.1, "lower_mark_eV": -6.3, "upper_mark_eV": -1.3}}, "shares_within_0.3_eV_of_the_valence_band_top_percent": {"Se 4p": 70, "Sb 5p": 13, "Sb 5s": 11, "In 5p": 1, "In 5s": 1, "the rest": 4}, "shares_within_0.3_eV_of_the_conduction_band_bottom_percent": {"Sb 5p": 37, "Se 4p": 31, "In 5s": 16, "Sb 5s": 2, "In 5p": 1, "the rest": 12}, "shares_of_the_highest_filled_state_percent": {"Se 4p": 73, "Sb 5s": 11, "Sb 5p": 10, "In 5p": 1, "In 5s": 1, "the rest": 4}, "shares_of_the_lowest_empty_state_percent": {"Sb 5p": 60, "Se 4p": 13, "In 5s": 3, "In 5p": 2, "Sb 5s": 2, "the rest": 19}}, "structure": {"cell": {"a": 9.44, "b": 3.988, "c": 14.643, "beta": 89.5}, "sites": [["In", "2e", 0.1462, 0.25, 0.4466], ["Sb", "2e", 0.3278, 0.25, 0.9621], ["Sb", "2e", 0.5105, 0.25, 0.6373], ["Sb", "2e", 0.9738, 0.25, 0.2013], ["Se", "2e", 0.0237, 0.25, 0.6136], ["Se", "2e", -0.038, 0.25, -0.0893], ["Se", "2e", 0.3213, 0.25, 0.2976], ["Se", "2e", 0.5911, 0.25, 0.9097], ["Se", "2e", 0.6615, 0.25, 0.4854], ["Se", "2e", 0.6984, 0.25, 0.1831]], "relaxed_in": "r²SCAN+rVV10", "starting_structure": "a calculated one from the Alexandria database"}, "ground_state": {"method": "r²SCAN+rVV10", "program": "our DFT code", "energy_above_hull_meV_per_atom": 12, "magnetic_order": "none"}, "notes_on_the_results": {"notes": ["Part of In 5p lies far down, among the s bands, which pull its lower mark down to −14.2 eV, and can pull its centre too, which comes out at −6.80 eV, so neither is given as a value.", "Part of Sb 5p lies far down, among the s bands, which pull its lower mark down to −11.0 eV, and can pull its centre too, which comes out at −4.33 eV, so neither is given as a value.", "The remaining notes are on the crystal's structure and ground state.", "The crystal's relaxation moved far from the starting structure.", "The ground state's band edges weren't searched for again with spin–orbit coupling, so its gap with that may be too wide.", "In r²SCAN+rVV10, a gap as narrow as this crystal's is often half the real one, or less."]}, "run_times": {"this_property": ["Our DFT code, r²SCAN+rVV10 single point with density of states (20 atoms, 72 k-points, 336-point k-mesh for the density of states): 78 s on 16 vCPUs (AMD EPYC)."]}}